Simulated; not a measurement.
{"formula": "RbCaSbCl6", "space_group": "P312", "property": "band gap", "method": {"name": "HSE06, without phonons or spin–orbit coupling, but for the values that name the coupling", "program": "dft"}, "notes": ["HSE06's band edges were sought on its k-mesh, at points where the ground state's bands lie at or near their edges, and where its own levels pointed to a narrower gap. So a place that symmetry doesn't fix is usually taken from those bands, and is only rough.", "The change that spin–orbit coupling makes to the gap is from HSE06 made self-consistent with it.", "Coordinates of k are in the reciprocal axes of the conventional cell."], "structure": {"cell": {"a": 7.045, "c": 6.826}, "sites": [["Rb", "1a", 0, 0, 0], ["Ca", "1d", "1/3", "2/3", 0.5], ["Sb", "1f", "2/3", "1/3", 0.5], ["Cl", "6l", 0.3777, 0.0069, 0.7244]], "relaxed_in": "r²SCAN+rVV10", "starting_structure": "a calculated one from the Alexandria database"}, "values": {"band_gap_eV": 4.36, "gap_type": "direct", "valence_top_at": "near k = (0.33, 0.33, 0.23)", "conduction_bottom_at": "near k = (0.33, 0.33, 0.23)", "least_direct_gap_eV": 4.36, "band_gap_with_spin_orbit_eV": 4.05, "least_direct_gap_with_spin_orbit_eV": 4.05}, "ground_state": {"method": "r²SCAN+rVV10", "program": "dft", "energy_above_hull_meV_per_atom": 42, "band_gap_eV": 3.78, "band_gap_with_spin_orbit_eV": 3.48, "magnetic_order": "none"}, "notes_on_the_results": {"on_the_method": {"known_error": "In our tests on ten ionic halides to which it gave 4 to 6 eV, HSE06 was 1.1 to 2.6 eV narrower than the measured band gap."}}, "run_times": {"this_property": ["HSE06 single point with band energies, 2 runs (9 atoms, 3×3×3 k-mesh): 8 s (bands at 1 k-point) and 16 s (bands at 4 k-points) on 16 vCPUs (AMD EPYC).", "HSE06+SOC single point with band energies (9 atoms, 3×3×3 k-mesh, bands at 1 k-point): 2.4 min on 16 vCPUs (Intel Xeon).", "Together these used 45 vCPU-minutes."]}}